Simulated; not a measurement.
{"formula": "Ba3CeFe2O8", "space_group": "P-3m1", "property": "orbital make-up of the electronic states", "method": {"name": "r²SCAN+U (U = 1 eV on Ce and 2.5 eV on Fe), with Löwdin's projections of the states", "program": "dft", "known_error": "We haven't tested it with a U on an f shell, and without a U another choice of orbitals often changes a share by 10 to 60% of itself, and typically moves a centre by 0.1 eV, or by 0.3 for an early metal's d and 0.7 for a metal's p."}, "notes": ["The DFT code projects the states on free atoms' orbitals, made orthogonal by Löwdin's method, and our own script averages over energy, so counts and shares are approximate.", "A shell's centre is the mean energy of the middle 80% of its filled states, over all its element's atoms, and its marks are the means around their 10% and 90% points. Its count includes its share of the bonds, so a formally empty shell has one too.", "What a shell has below the lowest energy that is counted, as in the 2s bands of N, O and F, is left out, so its count can be short.", "Energies are from the valence-band top, and states are counted down to −12 eV, or −17 for Ba 5p. A shell may have gaps between its marks, so its centre is a mean and needn't be a level. Weight in a distant band can pull a mark far out, and the centre too.", "The U lowers the filled states of the shell that it acts on and raises the empty ones, so these figures depend on its size.", "The shares of the highest filled and the lowest empty state are means over any states that are degenerate with them. Those within 0.3 eV can differ, since a flatter band nearby can outweigh that state.", "The rest of the states lies in shells that aren't named, such as most elements' outer s, or in no orbital, as between the atoms. Most metals' empty p shells aren't projected on, so their neighbours' counts and shares take in part of that weight.", "The empty d shell of Ba is projected on for the shares, and not for the counts.", "The d shells of Ba and Ce are wide enough to take in part of the neighbours' states, so their weight in the filled states can be too high.", "These states are calculated without spin–orbit coupling, which would split Ba 5p and Ce 4f.", "The remaining notes are on the crystal's structure and ground state.", "In our tests on oxides, the gap in r²SCAN with a U missed measured ones by 0.5 eV on average, and was about as often too wide as too narrow.", "r²SCAN+U can choose the wrong magnetic order, or give one to a crystal that really has none."], "structure": {"cell": {"a": 6.012, "c": 7.585}, "sites": [["Ba", "1a", 0, 0, 0], ["Ba", "2d", "1/3", "2/3", 0.34], ["Ce", "1b", 0, 0, 0.5], ["Fe", "2d", "1/3", "2/3", 0.7904], ["O", "2d", "1/3", "2/3", 0.0266], ["O", "6i", 0.1687, 0.8313, 0.6814]], "relaxed_in": "r²SCAN+U (U = 1 eV on Ce and 2.5 eV on Fe)", "starting_structure": "a calculated one from the Alexandria database"}, "values": {"filled_shells": {"Ba 5p": {"electrons_per_atom": 5.9, "centre_eV": -11.41, "lower_mark_eV": -11.8, "upper_mark_eV": -10.7}, "Ce 5d": {"electrons_per_atom": 1.6, "centre_eV": -3.22, "lower_mark_eV": -6.9, "upper_mark_eV": -1.7}, "Ce 4f": {"electrons_per_atom": 0.9, "centre_eV": -1.7, "lower_mark_eV": -3.0, "upper_mark_eV": -0.1}, "Fe 3d": {"electrons_per_atom": 5.7, "centre_eV": -4.83, "lower_mark_eV": -6.0, "upper_mark_eV": -1.0}, "O 2p": {"electrons_per_atom": 5.1, "centre_eV": -2.06, "lower_mark_eV": -4.1, "upper_mark_eV": -0.5}}, "shares_within_0.3_eV_of_the_valence_band_top_percent": {"O 2p": 71, "Fe 3d": 15, "Ce 4f": 6, "Ba 5d": 2, "the rest": 5}, "shares_within_0.3_eV_of_the_conduction_band_bottom_percent": {"Ce 4f": 95, "Fe 3d": 3, "O 2p": 1, "Ba 5d": 1}, "shares_of_the_highest_filled_state_percent": {"O 2p": 72, "Fe 3d": 15, "Ce 4f": 4, "Ba 5d": 2, "the rest": 6}, "shares_of_the_lowest_empty_state_percent": {"Ce 4f": 99, "Ba 5d": 1}}, "ground_state": {"method": "r²SCAN+U", "program": "dft", "energy_above_hull_meV_per_atom": 67, "magnetic_order": "antiferromagnetic"}, "notes_on_the_results": {"notes": ["The highest energy at which Ba 5p holds most of the states is −10.90 eV, and the next band begins 4.75 eV above that."]}, "run_times": {"this_property": ["r²SCAN+U single point with density of states, 2 runs (28 atoms, 48 k-points, 432-point k-mesh for the density of states, spin-polarised): 2.6 to 3.2 min each on 16 vCPUs (AMD EPYC).", "Of these, the runs added for the analysis of the shells (methods run: r²SCAN+U) used 52 vCPU-minutes.", "Of these, the runs added for the analysis of the band edges (methods run: r²SCAN+U) used 42 vCPU-minutes.", "A calculation may also rest on runs that weren't added for it."]}}